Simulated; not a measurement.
{"formula": "Ti4Co5Al", "space_group": "P4/mmm", "property": "electric field gradients and quadrupole couplings", "method": {"name": "r²SCAN", "program": "dft", "known_error": "In our tests on 74 crystals, none a known magnet or with a U, 83 quadrupole couplings lay typically 10% from the measured ones, but small ones can be far off, and in four salts with nearly degenerate d orbitals Fe's Mössbauer splittings were mostly 1.6 to 3 times too large."}, "notes": ["The gradients are for atoms at rest. Vzz is the tensor's principal value of largest size. A coupling is the size of eQVzz/h, for the isotope's tabulated quadrupole moment Q (Stone, IAEA, INDC(NDS)-0833, 2021). A site's number counts its element's sites in the structure's order.", "The gradients are those of the magnetic state, whose order, uneven filling of the orbitals or slight distortion can give a site a gradient or an asymmetry that the structure's symmetry forbids. Where it makes a site's atoms differ, the largest is given. An NQR line leaves out the hyperfine field of that order, which would split it.", "The remaining notes are on the crystal's structure and ground state.", "r²SCAN puts the magnetic metals Cr, Fe and Co too low in energy beside many of their compounds, so one that has been made can seem unstable, most of all where that element is among its competing phases.", "r²SCAN can give a metal moments that are too large, or that the real one lacks, and can choose the wrong order."], "structure": {"cell": {"a": 2.963, "c": 14.775}, "sites": [["Ti", "2g", 0, 0, 0.1022], ["Ti", "2g", 0, 0, 0.3066], ["Co", "1c", 0.5, 0.5, 0], ["Co", "2h", 0.5, 0.5, 0.2033], ["Co", "2h", 0.5, 0.5, 0.4019], ["Al", "1b", 0, 0, 0.5]], "relaxed_in": "r²SCAN", "starting_structure": "a calculated one from the Alexandria database"}, "values": {"sites": {"Ti1": {"Vzz_1e21_V_per_m2": -0.1, "asymmetry": 0.0, "isotope": "49Ti", "quadrupole_coupling_size_MHz": 0.618, "highest_NQR_line_MHz": 0.133}, "Ti2": {"Vzz_1e21_V_per_m2": 0.41, "asymmetry": 0.0, "isotope": "49Ti", "quadrupole_coupling_size_MHz": 2.44, "highest_NQR_line_MHz": 0.523}, "Co1": {"Vzz_1e21_V_per_m2": 0.39, "asymmetry": 0.0, "isotope": "59Co", "quadrupole_coupling_size_MHz": 3.99, "highest_NQR_line_MHz": 0.854}, "Co2": {"Vzz_1e21_V_per_m2": 0.47, "asymmetry": 0.0, "isotope": "59Co", "quadrupole_coupling_size_MHz": 4.77, "highest_NQR_line_MHz": 1.02}, "Co3": {"Vzz_1e21_V_per_m2": -2.91, "asymmetry": 0.0, "isotope": "59Co", "quadrupole_coupling_size_MHz": 29.5, "highest_NQR_line_MHz": 6.33}, "Al": {"Vzz_1e21_V_per_m2": -1.26, "asymmetry": 0.0, "Vzz_axis": "along c", "isotope": "27Al", "quadrupole_coupling_size_MHz": 4.46, "highest_NQR_line_MHz": 1.34}}}, "ground_state": {"method": "r²SCAN", "program": "dft", "energy_above_hull_meV_per_atom": 43, "magnetic_order": "ferromagnetic"}, "notes_on_the_results": {"notes": ["By Löwdin's projections, Al's p orbital along the axis of Vzz holds 0.98 electrons, and the two across it 0.82 each on average. These counts move charge from anions to cations, so they compare only between sites with like neighbours, and to about 0.03 electron. In our tests an imbalance of under 0.2 electron followed the gradient poorly.", "At Ti1, Ti2, Co1, Co2 and Co3, a coarser mesh of k-points may change the gradient by up to a quarter, or by 0.04 × 10²¹ V/m² where it is small."]}, "run_times": {"this_property": ["r²SCAN single point with electric field gradients, 2 runs (10 atoms, spin-polarised): 56 s (1,350 k-points) and 58 s (3,136 k-points) on 16 vCPUs (AMD EPYC).", "r²SCAN single point (10 atoms, 676 k-points, spin-polarised): 86 s on 4 vCPUs (AMD EPYC).", "Together these used 36 vCPU-minutes."]}}